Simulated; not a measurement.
{"formula": "La2NiCu3Ge4", "space_group": "P-4m2", "property": "orbital make-up of the electronic states", "method": {"name": "r²SCAN, with Löwdin's projections of the states", "program": "our DFT code", "known_error": "In our tests on 61 crystals, our DFT code and VASP agreed within 0.05 eV on a centre and 1 point on a share nine times in ten, but another choice of orbitals often changes a share by 10 to 60% of itself, and typically moves a centre by 0.1 eV, or by 0.3 for an early metal's d and 0.7 for a metal's p."}, "notes": ["Our DFT code projects the states on free atoms' orbitals, made orthogonal by Löwdin's method, and our own script averages over energy, so counts and shares are approximate.", "A shell's centre is the mean energy of the middle 80% of its filled states, over all its element's atoms, and its marks are the means around their 10% and 90% points. Its count includes its share of the bonds, so a formally empty shell has one too.", "Energies are from the Fermi level, and states are counted down to −12 eV, or −17 for La 5d, Ge 4s and Ge 4p. A shell may have gaps between its marks, so its centre is a mean and needn't be a level. Weight in a distant band can pull a mark far out, and the centre too.", "Densities of states are of both spins, and are converged to about 5%, except beside narrow peaks and in dips. Those at the Fermi level are averaged over about 0.1 eV, so beside a steep edge they take in its tail.", "The rest of the states lies in shells that aren't named, such as most elements' outer s, or in no orbital, as between the atoms. Most metals' empty p shells aren't projected on, so their neighbours' counts and shares take in part of that weight.", "The d shell of La is wide enough to take in part of the neighbours' states, so its weight in the filled states and at the Fermi level can be too high.", "The f shell of La is empty in the free atom, so its count is mixed in from other states, and its weight in the filled states and at the Fermi level depends much on the projection."], "structure": {"cell": {"a": 4.25, "c": 9.896}, "sites": [["La", "2g", 0, 0.5, 0.2441], ["Ni", "1a", 0, 0, 0], ["Cu", "1b", 0.5, 0.5, 0], ["Cu", "2g", 0, 0.5, 0.6291], ["Ge", "1c", 0.5, 0.5, 0.5], ["Ge", "1d", 0, 0, 0.5], ["Ge", "2g", 0, 0.5, 0.8785]], "relaxed_in": "r²SCAN", "starting_structure": "a calculated one from the Alexandria database"}, "values": {"filled_shells": {"La 5d": {"electrons_per_atom": 2.3, "centre_eV": -2.7, "lower_mark_eV": -8.2, "upper_mark_eV": -0.3}, "La 4f": {"electrons_per_atom": 0.2, "centre_eV": -1.89, "lower_mark_eV": -5.3, "upper_mark_eV": -0.2}, "Ni 3d": {"electrons_per_atom": 8.9, "centre_eV": -1.72, "lower_mark_eV": -2.9, "upper_mark_eV": -0.6}, "Cu 3d": {"electrons_per_atom": 9.7, "centre_eV": -3.52, "lower_mark_eV": -4.4, "upper_mark_eV": -2.4}, "Ge 4s": {"electrons_per_atom": 1.5, "centre_eV": -8.66, "lower_mark_eV": -10.5, "upper_mark_eV": -3.2}, "Ge 4p": {"electrons_per_atom": 3.1, "centre_eV": -3.06, "lower_mark_eV": -6.2, "upper_mark_eV": -0.7}}, "states_at_the_fermi_level_per_eV_per_atom": 0.45, "mean_states_per_eV_per_atom_in_ranges_from_the_fermi_level": {"−1.5 to 0 eV": 0.65, "−0.3 to 0 eV": 0.5, "0 to 0.3 eV": 0.41, "0 to 1.5 eV": 0.3}, "shares_at_the_fermi_level_percent": {"Ge 4p": 33, "La 5d": 26, "Ni 3d": 18, "Cu 3d": 9, "La 4f": 4, "Ge 4s": 4, "the rest": 7}, "states_at_the_fermi_level_per_eV_per_atom_of_its_element": {"La 5d": 0.59, "La 4f": 0.09, "Ni 3d": 0.8, "Cu 3d": 0.13, "Ge 4s": 0.045, "Ge 4p": 0.37}}, "ground_state": {"method": "r²SCAN", "program": "our DFT code", "energy_above_hull_meV_per_atom": 50, "magnetic_order": "none"}, "notes_on_the_results": {"notes": ["Within 1.5 eV of the Fermi level the density of states, per eV and atom and averaged over about 0.1 eV, is highest (1.13) at the lower end of that range. Within 1.5 eV of the Fermi level it is lowest (0.22) at +1.20 eV."]}, "run_times": {"this_property": ["Our DFT code, r²SCAN single point with density of states (10 atoms, 324 k-points, 1,792-point k-mesh for the density of states): 33 s on 16 vCPUs (AMD EPYC)."]}}